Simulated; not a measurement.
{"formula": "ScOF", "space_group": "Pnma", "property": "Bader charges", "method": {"name": "r²SCAN, with Bader's analysis of the density", "program": "our DFT code", "known_error": "In our tests on over 100 crystals, our DFT code's and VASP's mean charges of an element differed by 0.01 e in the median, and by about 0.3 e at most, in perchlorates, where our DFT code's match a calculation with all the electrons."}, "notes": ["A Bader charge is not an oxidation state: in a salt it's usually smaller, and in an alloy it also counts how the atoms share the space.", "Our own script averages the atoms' charges, and gives any maximum of the density on a bond between two like atoms of a non-metal or metalloid to those atoms.", "The remaining notes are on the crystal's structure and ground state.", "The gap in r²SCAN is typically 20 to 30% too narrow, by our tests."], "caution": "The crystal's structure or ground state is in some doubt; see the notes after the results.", "structure": {"cell": {"a": 7.25, "b": 3.412, "c": 5.394}, "sites": [["Sc", "4c", 0.1608, 0.25, 0.1336], ["O", "4c", 0.3718, 0.25, 0.4033], ["F", "4c", 0.3889, 0.25, 0.8814]], "relaxed_in": "r²SCAN", "starting_structure": "a calculated one from the Open Quantum Materials Database"}, "values": {"mean_charges_e": {"Sc": 2.15, "O": -1.35, "F": -0.81}, "mean_basin_volumes_Å3": {"Sc": 8.3, "O": 12.9, "F": 12.1}}, "ground_state": {"method": "r²SCAN", "program": "our DFT code", "energy_above_hull_meV_per_atom": 38, "magnetic_order": "none"}, "notes_on_the_results": {"notes": ["The remaining notes are on the crystal's structure and ground state.", "The crystal lies 38 meV per atom above another structure of this formula, one from the Materials Project in space group P2_1/c."]}, "run_times": {"this_property": ["Our DFT code, r²SCAN single point with Bader charges (12 atoms, 280 k-points): 23 s on 4 vCPUs (Intel Xeon)."]}}